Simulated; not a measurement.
{"material": "amorphous Co₆₃Cr₂₀Zr₁₇", "nominal_atomic_percent": {"Co": 63.0, "Cr": 20.0, "Zr": 17.0}, "how_its_cells_were_made": "The learned potential PET-OMat-S 1.0 cooled 4 melts of about 100 atoms (starting temperature 1700 to 1900 K) at 13 to 15 K/ps, with its pressure corrected to DFT's, to 45% of their starting temperature, and then to 300 K in a few ps. VASP, in r²SCAN at one k-point, with collinear spin from a ferromagnetic start, then relaxed each glass's atoms and volume at 0 K. So fast a quench leaves more disorder than a real glass has, and the composition may really crystallise or unmix.", "cell": "Number 3 of 4. One cell's values scatter about the glass's.", "atoms_in_the_cell": {"Co": 62, "Cr": 20, "Zr": 17}, "structure": {"method": "A learned potential's quench, relaxed in r²SCAN by VASP.", "cubic_cell_side_angstrom": 10.983, "positions_angstrom": {"Co": [[10.3, 4.65, 2.33], [10.06, 8.3, 8.33], [4.74, 2.35, 9.44], [1.0, 10.44, 7.26], [1.22, 0.97, 0.33], [5.68, 9.19, 10.53], [8.41, 1.4, 3.68], [2.23, 6.9, 4.49], [3.73, 1.82, 0.52], [4.25, 3.24, 5.23], [8.75, 1.08, 1.22], [3.1, 6.98, 6.92], [3.81, 4.24, 10.65], [0.95, 7.22, 9.61], [6.55, 1.75, 2.01], [10.54, 6.52, 4.32], [5.7, 10.34, 6.34], [0.63, 3.47, 7.85], [0.62, 8.49, 3.42], [1.67, 8.7, 5.81], [9.83, 10.7, 8.01], [6.02, 4.09, 1.19], [9.96, 0.79, 10.3], [2.2, 2.65, 9.72], [0.72, 7.91, 0.88], [3.91, 0.77, 4.75], [7.9, 9.11, 7.33], [7.11, 10.36, 1.6], [3.26, 10.42, 6.53], [9.14, 2.02, 8.29], [6.46, 6.46, 1.95], [9.88, 10.59, 3.68], [8.11, 2.43, 5.97], [6.54, 2.48, 7.87], [5.61, 5.09, 3.75], [5.5, 6.77, 10.64], [0.62, 1.26, 8.69], [5.49, 0.39, 0.07], [1.2, 6.14, 2.54], [5.82, 0.22, 8.73], [9.77, 7.0, 2.05], [2.69, 7.96, 2.02], [2.12, 8.66, 8.21], [10.98, 5.72, 0.33], [2.31, 6.12, 0.37], [9.66, 7.67, 10.52], [1.45, 4.85, 9.55], [9.78, 4.13, 6.71], [2.26, 2.38, 4.27], [3.37, 10.29, 0.9], [1.29, 10.15, 1.9], [4.65, 1.48, 6.98], [5.31, 6.15, 7.68], [4.83, 0.34, 2.46], [10.02, 5.69, 9.05], [3.13, 4.81, 3.66], [8.46, 3.28, 1.89], [7.88, 10.51, 5.01], [2.21, 1.68, 6.58], [7.57, 8.11, 0.63], [8.37, 4.19, 8.59], [4.2, 8.47, 5.62]], "Cr": [[8.08, 5.77, 3.64], [4.15, 5.7, 1.75], [4.27, 5.72, 5.52], [2.61, 1.03, 2.52], [4.61, 7.27, 3.59], [3.14, 8.34, 10.53], [5.9, 4.58, 9.38], [6.16, 1.39, 4.78], [6.92, 3.35, 3.7], [4.44, 2.88, 2.75], [5.18, 8.69, 1.79], [7.97, 8.4, 3.24], [3.18, 9.52, 3.74], [3.43, 6.38, 9.22], [5.84, 9.81, 3.95], [1.31, 10.89, 4.51], [9.02, 6.47, 6.45], [0.58, 9.76, 10.01], [9.23, 3.83, 4.38], [7.69, 0.46, 7.15]], "Zr": [[10.45, 1.47, 5.93], [9.84, 9.7, 1.34], [10.41, 3.22, 10.49], [10.04, 9.05, 5.67], [8.06, 10.06, 9.82], [7.57, 6.98, 8.78], [10.82, 1.82, 2.67], [4.99, 8.66, 8.22], [0.96, 4.28, 4.89], [6.75, 4.52, 6.32], [0.7, 6.35, 7.1], [3.13, 0.13, 9.25], [1.9, 3.72, 1.48], [6.64, 7.64, 5.62], [8.24, 5.37, 0.39], [7.3, 2.25, 10.36], [3.4, 4.0, 7.66]]}}, "density": {"method": "The volume that VASP's r²SCAN gave after the learned potential's quench.", "known_error": "Against 31 measured amorphous metals it was 3% high on average, and its root-mean-square error in a change was 9%.", "g_per_cm3": 7.83}}